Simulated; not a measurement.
{"formula": "Mn2AlB2", "space_group": "P4/mbm", "property": "magnetic moments under pressure", "method": {"name": "r²SCAN, from cells of slightly less and more volume with the shape and atoms relaxed, at 0 K", "program": "dft", "known_error": "In our tests of r²SCAN on three strongly magnetic metals, the net moment's fall with pressure was within 12% of the measured one in two of them, but three times too small in YFe₂, and in 29 crystals whose d ln m/d ln V was 1 or more, another meta-GGA found no magnetic order in half, and typically differed by a factor of two in the rest."}, "notes": ["r²SCAN can give V, Cr or Mn moments that are too large, or that the real metal lacks, and may then make it far too soft. In one test, on ten metals in which a third or more of the atoms were of those elements and had at least 1 μB, three bulk moduli were 24 to 43% below the measured ones, and the rest within 18%.", "The remaining notes are on the crystal's structure and ground state.", "r²SCAN can give a metal moments that are too large, or that the real one lacks, and can choose the wrong order."], "caution": "The crystal's structure or ground state is in some doubt; see the notes after the results.", "structure": {"cell": {"a": 5.583, "c": 2.814}, "sites": [["Mn", "4g", 0.1704, 0.6704, 0], ["Al", "2b", 0, 0, 0.5], ["B", "4h", 0.3857, 0.8857, 0.5]], "relaxed_in": "r²SCAN", "starting_structure": "a calculated one from the Alexandria database"}, "values": {"log_moment_slope_with_log_volume": 3.34, "hydrostatic_bulk_modulus_GPa": 241}, "ground_state": {"method": "r²SCAN", "program": "dft", "energy_above_hull_meV_per_atom": 39, "magnetic_order": "antiferromagnetic"}, "notes_on_the_results": {"notes": ["With 2% less and more volume (steps of 0.02 in ln V), and the shape and atoms relaxed, in the same magnetic order, the pressure changes by +5.10 and −4.53 GPa, which is a bulk modulus of 241 GPa. Each 1% of volume changes a by 0.32% and c by 0.37%.", "The integral of the spin density's size, which is 0.53 μB per atom, changes by −6.02% when squeezed and by +7.32% when stretched, so d ln m/d ln V is 3.34.", "The remaining notes are on the crystal's structure and ground state.", "The crystal lies 39 meV per atom above another structure of this formula, a measured one (COD 1534243) in space group Cmmm."]}, "run_times": {"this_property": ["r²SCAN relaxation in a fixed cell, 5 runs (20 atoms, 490 k-points, spin-polarised): from 14 s to 21 s (both of those: 3 steps) on 16 vCPUs (AMD EPYC), summing to 86 s."]}}